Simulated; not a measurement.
{"formula": "Zr2ON2", "space_group": "P1", "property": "effective masses", "method": {"name": "r²SCAN without spin–orbit coupling or phonons, as the bare bands' conductivity masses, averaged over each edge's carriers at 300 K", "program": "The DFT code and BoltzTraP2 26.3.1", "known_error": "In our tests against HSE06 with spin–orbit coupling, r²SCAN's mean masses were 8% off for the electrons of 12 semiconductors and 13% off for the holes of nine, which were mostly too light."}, "notes": ["A carrier's mass is the harmonic mean over directions.", "The distance to the next band is the least at one k-point, among the states within 0.1 eV of the edge.", "Coordinates of k are in the reciprocal axes of the conventional cell.", "The remaining notes are on the crystal's structure and ground state.", "The gap in r²SCAN is typically 20 to 30% too narrow, by our tests."], "caution": "Some of these results are doubtful; see the notes after them.", "values": {"electron_mass_mₑ": 0.71, "electron_masses_by_direction_mₑ": {"at 4° from [110]": 0.62, "at 9° from [1−10]": 0.76, "at 9° from the normal to the ab plane": 0.78}, "electron_density_of_states_mass_mₑ": 0.71, "effective_density_of_conduction_states_at_300_K_per_cm3": 1.5e+19, "conduction_bottom_at": "Γ", "distance_to_the_next_conduction_band_eV": 0.58, "hole_mass_mₑ": 2.3, "hole_masses_by_direction_mₑ": {"at 3° from [110]": 1.5, "at 2° from [011]": 1.9, "at 3° from [101]": 7.1}, "hole_density_of_states_mass_mₑ": 4.2, "effective_density_of_valence_states_at_300_K_per_cm3": 2.2e+20, "valence_top_at": "zone-boundary point k = (−0.5, 0.5, 0.5)", "distance_to_the_next_valence_band_eV": 0.01}, "structure": {"cell": {"a": 8.774, "b": 8.785, "c": 8.788, "alpha": 109.33, "beta": 109.42, "gamma": 109.57}, "sites": [["Zr", "1a", 0, 0, 0], ["Zr", "1a", 0.0009, 0.4996, 0.4982], ["Zr", "1a", 0.0325, 0.7921, 0.2606], ["Zr", "1a", 0.2162, 0.76, 0.9713], ["Zr", "1a", 0.2452, 0.0415, 0.788], ["Zr", "1a", 0.2608, 0.5471, 0.3044], ["Zr", "1a", 0.2993, 0.2659, 0.5469], ["Zr", "1a", 0.4742, 0.7239, 0.7616], ["Zr", "1a", 0.4998, 0.0092, 0.5067], ["Zr", "1a", 0.512, 0.5285, 0.0211], ["Zr", "1a", 0.5283, 0.2897, 0.2566], ["Zr", "1a", 0.7173, 0.7691, 0.475], ["Zr", "1a", 0.7475, 0.977, 0.2198], ["Zr", "1a", 0.7566, 0.4806, 0.7247], ["Zr", "1a", 0.7872, 0.2608, 0.0491], ["Zr", "1a", 0.9647, 0.2255, 0.7516], ["O", "1a", 0.0393, 0.0607, 0.2806], ["O", "1a", 0.0423, 0.2836, 0.036], ["O", "1a", 0.2314, 0.2816, 0.7739], ["O", "1a", 0.2388, 0.7825, 0.7346], ["O", "1a", 0.2801, 0.7779, 0.2372], ["O", "1a", 0.5365, 0.2708, 0.9872], ["O", "1a", 0.729, 0.249, 0.7816], ["O", "1a", 0.7798, 0.5627, 0.5269], ["N", "1a", 0.014, 0.4763, 0.7462], ["N", "1a", 0.2266, 0.4616, 0.4955], ["N", "1a", 0.2618, 0.9985, 0.5411], ["N", "1a", 0.2769, 0.0429, 0.0489], ["N", "1a", 0.4545, 0.4933, 0.2327], ["N", "1a", 0.4671, 0.7499, 0.0211], ["N", "1a", 0.4954, 0.2425, 0.4667], ["N", "1a", 0.5096, 0.7846, 0.5502], ["N", "1a", 0.5469, 0.5211, 0.783], ["N", "1a", 0.7339, 0.9814, 0.9652], ["N", "1a", 0.7437, 0.0292, 0.4793], ["N", "1a", 0.7612, 0.2437, 0.2797], ["N", "1a", 0.7753, 0.7426, 0.2476], ["N", "1a", 0.9587, 0.7411, 0.9785], ["N", "1a", 0.9716, 0.966, 0.7366], ["N", "1a", 0.9947, 0.5443, 0.2676]], "relaxed_in": "r²SCAN", "starting_structure": "a calculated one from the Materials Project"}, "ground_state": {"method": "r²SCAN", "program": "dft", "energy_above_hull_meV_per_atom": 0, "magnetic_order": "none"}, "notes_on_the_results": {"notes": ["HSE06 puts the valence top near k = (0.29, −0.31, 0.31), so the holes' masses may differ from these."]}, "run_times": {"this_property": ["r²SCAN single point with band energies, 6 runs (40 atoms, 3×3×3 k-mesh): from 28 s (bands at 1 k-point) to 7.2 min (bands at 320 k-points) on 16 vCPUs (Intel Xeon), summing to 21 min.", "BoltzTraP2, band interpolation and Boltzmann transport (40 atoms, 7 bands, 587 irreducible k-points): 5 s on 4 vCPUs (Intel Xeon).", "Together these used 5.6 vCPU-hours."]}}